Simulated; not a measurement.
{"formula": "Ca2AuAl3", "space_group": "P6_3/mmc", "property": "optical response and colour of a metal", "method": {"name": "r²SCAN", "program": "dft", "known_error": "In our tests on 21 metals, its reflectance near 633 nm missed the measured one by 4 percentage points in the median, but by 19 to 28 in copper, TiN and AuAl₂, and in an earlier test by 38 in VN."}, "notes": ["The spectrum is that of independent particles, without local fields or spin–orbit coupling. The free electrons' damping isn't calculated, but taken as 0.1 eV. The transitions between bands are smeared by 0.1 eV, and their lifetimes, which would smooth peaks and dips, are left out.", "A reflectance is a flat surface's at normal incidence, and the colour is that of its mirror reflection in daylight. They and ε are means over polarisations. The film is free-standing and has that mean ε, and the sunlight is AM1.5G. The sphere is far smaller than the wavelength, and a value for a range is a mean over photon energy.", "The lowest plasmon is taken as the first energy at which ε₁ rises through zero with an ε₂ under 2, or under 5 if that zero is sharp. The strongest peak of energy loss can lie far higher. Over 8 eV ε₁ often grazes zero, so the plasmon can be many eV wide, and another zero could have counted. Its energy hasn't been tested against measurement."], "values": {"unscreened_plasma_energy_of_free_electrons_eV": 2.88, "least_unscreened_plasma_energy_over_polarisations_eV": 2.69, "polarisation_of_plasmon_and_onset": "none, as they are those of the mean ε", "lowest_plasmon_eV": 12.76, "interband_onset_eV": null, "reflectance_percent": {"450 nm": 57, "550 nm": 57, "633 nm": 56, "650 nm": 56}, "permittivity_at_633_nm": {"ε1": -1.9, "ε2": 19}, "interband_ε2": {"0.5 eV": 46, "0.75 eV": 64, "1 eV": 50, "1.25 eV": 35, "1.5 eV": 28, "2 eV": 19, "3 eV": 14, "5 eV": 6.4}, "plasmonic_quality_−ε1/ε2_at_633_nm": 0.1, "colour_CIELAB": {"L*": 80, "a*": -2, "b*": 0, "C*": 2}, "sunlight_absorbed_by_an_opaque_piece_percent": 39, "daylight_through_a_10_nm_film_percent": 22, "width_of_hyperbolic_range_eV": 0.0, "absorption_of_a_small_sphere_in_water_um2_per_um3": {"400 to 700 nm": 15, "700 to 1350 nm": 4.8}, "mean_interband_ε2_from_800_to_2500_nm": 46}, "structure": {"cell": {"a": 5.644, "c": 8.906}, "sites": [["Ca", "4f", "1/3", "2/3", 0.0619], ["Au", "2a", 0, 0, 0], ["Al", "6h", 0.8319, 0.6638, 0.25]], "relaxed_in": "r²SCAN", "starting_structure": "a calculated one from the Alexandria database"}, "ground_state": {"method": "r²SCAN", "program": "dft", "energy_above_hull_meV_per_atom": 10, "magnetic_order": "none"}, "notes_on_the_results": {"notes": ["The free electrons' plasma energy is 2.88 eV (3.0 across c and 2.7 along c). The mean ε₁ first rises through zero at 0.35 eV, but with an ε₂ of 51 that is too damped to count as a plasmon. The lowest zero that is sharp, or has little loss, is the plasmon at 12.76 eV.", "Up to 8 eV, the mean ε₂ of the transitions between bands has a local peak of 64 at 0.7 eV. It is already over 1 at 0.3 eV, the lowest energy that is looked at, so no onset is given. A clear window, in which it stays under 1 just above the plasmon, is looked for only where the plasmon lies under 5 eV.", "At 633 nm, by axis, ε is −5.6 + 21i across c and 5.3 + 17i along c. Depending on the polarisation, it reflects 60% across c and 47% along c, a contrast of 13 points.", "The absorption of a small sphere of it in water has no strong, clear peak between 0.5 and 5 eV, but rises to 83 μm² per μm³ by 5 eV. The sphere's plasmon needs ε₁ near −3.5 and a small ε₂.", "From 1.69 eV to 2.32 eV, ε₁ is negative for one polarisation and positive for another, and that is the widest of several such stretches. But to count as hyperbolic it has to be larger in size than ε₂ in both, and no such range is 0.05 eV wide. Within that stretch it comes nearest at 2.08 eV, where ε is −5.3 + 19i across c and 8.0 + 20i along c."]}, "run_times": {"this_property": ["r²SCAN single point with independent-particle optics (12 atoms, 320 k-points, 141 bands, k·p interpolation between the k-points): 97 s on 4 vCPUs (AMD EPYC)."]}}